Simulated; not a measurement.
{"formula": "NiRhSn2", "space_group": "Pmc2_1", "property": "orbital make-up of the electronic states", "method": {"name": "r²SCAN, with Löwdin's projections of the states", "program": "our DFT code", "known_error": "In our tests on 61 crystals, our DFT code and VASP agreed within 0.05 eV on a centre and 1 point on a share nine times in ten, but another choice of orbitals often changes a share by 10 to 60% of itself, and typically moves a centre by 0.1 eV, or by 0.3 for an early metal's d and 0.7 for a metal's p."}, "notes": ["Our DFT code projects the states on free atoms' orbitals, made orthogonal by Löwdin's method, and our own script averages over energy, so counts and shares are approximate.", "A shell's centre is the mean energy of the middle 80% of its filled states, over all its element's atoms, and its marks are the means around their 10% and 90% points. Its count includes its share of the bonds, so a formally empty shell has one too.", "Energies are from the Fermi level, and states are counted down to −12 eV, or −17 for Sn 5s and Sn 5p. A shell may have gaps between its marks, so its centre is a mean and needn't be a level. Weight in a distant band can pull a mark far out, and the centre too.", "Densities of states are of both spins, and are converged to about 5%, except beside narrow peaks and in dips. Those at the Fermi level are averaged over about 0.1 eV, so beside a steep edge they take in its tail.", "The rest of the states lies in shells that aren't named, such as most elements' outer s, or in no orbital, as between the atoms. Most metals' empty p shells aren't projected on, so their neighbours' counts and shares take in part of that weight.", "These states are calculated without spin–orbit coupling, which would split Sn 5p."], "caution": "The crystal's structure or ground state is in some doubt; see the notes after the results.", "structure": {"cell": {"a": 3.86, "b": 6.378, "c": 5.755}, "sites": [["Ni", "2a", 0, 0.047, 0], ["Rh", "2b", 0.5, 0.4555, 0.0163], ["Sn", "2a", 0, 0.3328, 0.3076], ["Sn", "2b", 0.5, 0.1516, 0.7104]], "relaxed_in": "r²SCAN", "starting_structure": "a calculated one from the Open Quantum Materials Database"}, "values": {"filled_shells": {"Ni 3d": {"electrons_per_atom": 8.9, "centre_eV": -1.92, "lower_mark_eV": -3.1, "upper_mark_eV": -1.0}, "Rh 4d": {"electrons_per_atom": 8.5, "centre_eV": -2.51, "lower_mark_eV": -4.6, "upper_mark_eV": -1.1}, "Sn 5s": {"electrons_per_atom": 1.4, "centre_eV": -7.61, "lower_mark_eV": -9.9, "upper_mark_eV": -3.1}, "Sn 5p": {"electrons_per_atom": 2.6, "centre_eV": -3.39, "lower_mark_eV": -7.1, "upper_mark_eV": -0.8}}, "states_at_the_fermi_level_per_eV_per_atom": 0.37, "mean_states_per_eV_per_atom_in_ranges_from_the_fermi_level": {"−1.5 to 0 eV": 0.89, "−0.3 to 0 eV": 0.39, "0 to 0.3 eV": 0.36, "0 to 1.5 eV": 0.34}, "shares_at_the_fermi_level_percent": {"Sn 5p": 36, "Rh 4d": 26, "Ni 3d": 25, "Sn 5s": 7, "the rest": 6}, "states_at_the_fermi_level_per_eV_per_atom_of_its_element": {"Ni 3d": 0.37, "Rh 4d": 0.39, "Sn 5s": 0.049, "Sn 5p": 0.27}}, "ground_state": {"method": "r²SCAN", "program": "our DFT code", "energy_above_hull_meV_per_atom": 46, "magnetic_order": "none"}, "notes_on_the_results": {"notes": ["Within 1.5 eV of the Fermi level the density of states, per eV and atom and averaged over about 0.1 eV, is highest (2.44) at the lower end of that range. Within 1.5 eV of the Fermi level it is lowest (0.31) at +1.05 eV.", "The remaining notes are on the crystal's structure and ground state.", "Another structure of this formula, one from Alexandria in space group Pnnm, lies 26 meV per atom below the crystal."]}, "run_times": {"this_property": ["Our DFT code, r²SCAN single point with density of states (8 atoms, 324 k-points, 2,244-point k-mesh for the density of states): 86 s on 16 vCPUs (Intel Xeon)."]}}